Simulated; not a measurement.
{"title": "Cd dissolved in Ta", "series": ["Cd in elemental metals, on the host's site", "Guests in Ta, on the host's site"], "method": "Plane-wave PAW DFT in our DFT code, in a neutral periodic cell of the ideal crystal, of fixed size, at 0 K, with no zero-point energy or spin–orbit coupling. The learned potential PET-OMat-S 1.0 proposed starting structures, and gives none of the values. r²SCAN relaxed them with quicker settings: a 2×2×2 k-mesh, a smearing of 0.2 eV, coarser grids, larger cores for a host's late metals, and plane waves that fade out around 390 eV. r²SCAN's energies are single points at those structures, on a 5×5×5 mesh (interpolated from a coarser one) with that cutoff at 390 eV and a search for lower electronic and magnetic states, and are extrapolated from a smearing of 0.1 eV to none. PBEsol, RPBE and optB86b-vdW gave single points on the coarse mesh, with spin only where r²SCAN has moments and with those structures stretched to each one's own lattice, and take r²SCAN's correction for the mesh. Tantalum has 13 valence electrons.", "definitions": "A solution energy is that of putting one guest atom in the crystal, and is positive where that costs energy. The guest comes from hexagonal close-packed Cd. A removed host atom joins the host. A relaxation volume is by how much the defect would swell a free crystal, from the cell's pressure. The strain energy is roughly what that swelling would take off the solution energy, and hasn't been taken off. A route's highest saddle includes the making of any vacancy, and so is its activation energy in equilibrium, along its easiest direction. Routes and sites that aren't listed aren't compared, and may be lower.", "known_errors": "These solution energies haven't been checked against measurements. In metals, solutes' activation energies by vacancies were on average 6% off the measured ones, and their differences 74%. That misses our mark for the differences. In tests, a final mesh 1.6 times as dense moved 9 solution energies by 0.03 eV on average (0.9% of their size, and 0.06 eV at most). Cells of twice the size moved 15 solution energies by 0.05 eV on average (1.4% of their size, and 0.19 eV at most). VASP in our DFT code's place moved 9 solution energies by 0.01 eV on average (0.3% of their size, and 0.03 eV at most).", "host": {"name": "Ta", "structure": "body-centred cubic", "space_group": "Im-3m (229)", "r²SCAN lattice constants, Å": [3.305, 3.305, 3.305], "r²SCAN bulk modulus, GPa": 201, "supercell": "108 sites, at least 14.02 Å from their images"}, "sites": {"on the Ta site": {"solution energy, eV": {"r²SCAN": 0.66, "PBEsol": 0.78, "RPBE": 0.82, "optB86b-vdW": 0.82}, "agreement": "r²SCAN, PBEsol, RPBE and optB86b-vdW put it from 0.66 to 0.82 eV, a spread of 24% of r²SCAN's value.", "in r²SCAN": {"guest's nearest atoms' distances, Å": {"Ta": [2.94, 2.94, 2.94, 2.94, 2.94, 2.94, 2.94, 2.94, 3.31, 3.31, 3.32, 3.32, 3.32, 3.32]}, "guest's Bader charge, e": -0.73, "guest's Bader volume, Å³": 19.8, "guest's moment, μB": 0.0, "relaxation volume, Å³": 1.6, "those distances in the perfect crystal, Å": {"Ta": [2.86, 2.86, 2.86, 2.86, 2.86, 2.86, 2.86, 2.86, 3.31, 3.31, 3.31, 3.31, 3.31, 3.31]}, "guest's distance from the site, Å": 0.0, "largest move of a host atom, Å": 0.08, "strain energy of the fixed cell, eV": 0.0, "atoms around the guest (x y z from it, Å)": "Ta 1.70 1.70 1.70; Ta -1.70 1.70 -1.70; Ta 1.70 1.70 -1.70; Ta -1.70 1.70 1.70; Ta 1.70 -1.70 1.70; Ta 1.70 -1.70 -1.70; Ta -1.70 -1.70 -1.70; Ta -1.70 -1.70 1.70; Ta 3.31 0.00 0.00; Ta -3.31 0.00 0.00; Ta 0.00 3.32 0.00; Ta 0.00 0.00 3.32; Ta 0.00 -3.32 0.00; Ta 0.00 0.00 -3.32"}}}, "compared": {"each route's highest saddle over the guest on its lowest site, eV": {"by vacancies": {"r²SCAN": 3.87, "PBEsol": 3.91, "RPBE": 3.55, "optB86b-vdW": 3.8}}}, "run_times": ["r²SCAN relaxation of the perfect supercell, in our DFT code (108 atoms): 93 s on 16 vCPUs (AMD EPYC).", "r²SCAN single points at the full cutoff, on the fine mesh with a search for lower electronic states, and on the coarse mesh, in our DFT code (108 atoms): 811 s on 16 vCPUs (AMD EPYC).", "single points in PBEsol, RPBE, optB86b-vdW, in our DFT code (108 atoms): 147 s on 8 vCPUs (AMD EPYC).", "relaxations of a reference crystal or molecule in each functional, in our DFT code, 4 runs (1 to 2 atoms): 5 to 20 s each on 8 vCPUs (AMD EPYC, AMD EPYC 9755, Intel Xeon 6975P-C).", "a search for single sites' forms with the learned potential PET-OMat-S 1.0, which only proposes structures (108 atoms): 32 s on 4 vCPUs (Intel Xeon).", "r²SCAN relaxations of one site, in our DFT code (108 atoms): 172 s on 8 vCPUs (AMD EPYC 9755).", "r²SCAN single points at the full cutoff, on the fine mesh with a search for lower electronic states, and on the coarse mesh, in our DFT code (108 atoms): 38 s on one H100.", "single points in PBEsol, RPBE, optB86b-vdW, in our DFT code (108 atoms): 17 s on one H100."]}